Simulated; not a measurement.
{"formula": "Nb6Co7", "space_group": "R-3m", "property": "a calculation that gave no result", "of": {"calculation": "a slab", "settings": {"faces": 3, "most_electrons": 2100, "hybrid_electrons": 1200, "states": true, "thickness": 12, "hybrid": false}, "face": "(1 0 -1 1)", "cut": "2 of 2"}, "method": {"name": "a slab, for the crystal as relaxed in r²SCAN", "program": "dft"}, "notes": ["The remaining notes are on the crystal's structure and ground state.", "r²SCAN puts the magnetic metals Cr, Fe and Co too low in energy beside many of their compounds, so one that has been made can seem unstable, most of all where that element is among its competing phases.", "r²SCAN can give a metal moments that are too large, or that the real one lacks, and can choose the wrong order."], "caution": "The crystal's structure or ground state is in some doubt; see the notes after the results.", "structure": {"cell": {"a": 4.857, "c": 26.46}, "sites": [["Nb", "6c", 0, 0, 0.1685], ["Nb", "6c", 0, 0, 0.3478], ["Nb", "6c", 0, 0, 0.451], ["Co", "3a", 0, 0, 0], ["Co", "18h", 0.1681, 0.8319, 0.925]], "relaxed_in": "r²SCAN", "starting_structure": "a calculated one from the Materials Project"}, "ground_state": {"method": "r²SCAN", "program": "dft", "energy_above_hull_meV_per_atom": 37, "magnetic_order": "antiferromagnetic", "kind_of_order_is_decided_in_this_method": false}, "notes_on_the_results": {"notes": ["The slab of (1 0 -1 1) gave no values. A run needed more time or memory than it was given.", "The remaining notes are on the crystal's structure and ground state.", "The magnetic order is undecided, since the lowest states are too close to rank with confidence."]}, "run_times": {"this_calculation": ["The learned potential PET-OMat, first guess at the structure, which DFT may not use (26 atoms): 10 s on 4 vCPUs (AMD EPYC).", "The learned potential PET-OMat, screening and relaxations of candidate slabs, 3 runs (at most 96 atoms): from 50 s (1 face) to 1.7 min (6 faces) on 16 vCPUs (Intel Xeon), summing to 3.5 min.", "r²SCAN relaxation in a fixed cell, 2 runs (spin-polarised, cell with vacuum, 6 steps): 6.3 min (26 atoms, 64 k-points) and 3.7 h (78 atoms, 16 k-points) on 16 vCPUs (AMD EPYC).", "r²SCAN single point, 2 runs (26 atoms, spin-polarised): 4.5 min (144 k-points, cell with vacuum) and 14 min (576 k-points) on 16 vCPUs (Intel Xeon).", "r²SCAN single point, 2 runs (spin-polarised): 6.3 min (26 atoms, 612 k-points) and 16 min (78 atoms, 36 k-points, cell with vacuum) on 32 vCPUs (AMD EPYC).", "r²SCAN relaxation in a fixed cell, unfinished, 2 runs (78 atoms, 24 k-points, spin-polarised, cell with vacuum): 8.3 h each on 16 vCPUs (AMD EPYC).", "r²SCAN relaxation in a fixed cell, with its SCF unconverged, 2 runs (78 atoms, 16 k-points, spin-polarised, cell with vacuum): 4.2 to 6.7 h each on 16 vCPUs (AMD EPYC).", "r²SCAN relaxation in a fixed cell, out of memory (78 atoms, 16 k-points, spin-polarised, cell with vacuum): 7 s on 32 vCPUs (AMD EPYC).", "Together these used 519 vCPU-hours."]}}